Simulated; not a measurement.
{"formula": "Cs2TlCl5", "space_group": "Pnma", "property": "band gap", "method": {"name": "HSE06, without phonons or spin–orbit coupling, but for the values that name the coupling", "program": "dft", "known_error": "In our tests on 150 semiconductors to which it gave 1 to 4 eV, HSE06 missed the measured gap by 0.3 eV on average, and was up to about 1 eV too narrow in ionic ones."}, "notes": ["The change that spin–orbit coupling makes to the gap is from HSE06 made self-consistent with it.", "Coordinates of k are in the reciprocal axes of the conventional cell."], "structure": {"cell": {"a": 9.239, "b": 7.426, "c": 14.923}, "sites": [["Cs", "4c", 0.0319, 0.25, 0.2026], ["Cs", "4c", 0.3245, 0.25, 0.9211], ["Tl", "4c", 0.3107, 0.25, 0.5706], ["Cl", "4a", 0, 0, 0], ["Cl", "4c", 0.1978, 0.25, 0.4144], ["Cl", "4c", 0.4777, 0.25, 0.7033], ["Cl", "8d", 0.1537, 0.5096, 0.6246]], "relaxed_in": "r²SCAN+rVV10", "starting_structure": "a measured one from the Crystallography Open Database"}, "values": {"band_gap_eV": 2.99, "gap_type": "indirect", "valence_top_at": "zone-boundary point k = (0, 0.5, 0.5)", "conduction_bottom_at": "Γ", "least_direct_gap_eV": 3.05, "least_direct_gap_at": "Γ", "band_gap_with_spin_orbit_eV": 2.99, "least_direct_gap_with_spin_orbit_eV": 3.05}, "ground_state": {"method": "r²SCAN+rVV10", "program": "dft", "energy_above_hull_meV_per_atom": 0, "band_gap_eV": 2.27, "band_gap_with_spin_orbit_eV": 2.28, "magnetic_order": "none"}, "run_times": {"this_property": ["HSE06 single point with band energies, 2 runs (32 atoms, 4 k-points): 22 s (bands at 1 k-point) and 32 s (bands at 7 k-points) on 32 vCPUs (AMD EPYC).", "HSE06+SOC single point with band energies (32 atoms, 4 k-points, bands at 1 k-point): 80 s on 32 vCPUs (AMD EPYC).", "Together these used 71 vCPU-minutes."]}}